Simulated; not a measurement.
{"formula": "BiMnPtO6", "space_group": "P4_2nm", "property": "electric field gradients and quadrupole couplings", "method": {"name": "r²SCAN", "program": "dft", "known_error": "In our tests on 74 crystals, none a known magnet or with a U, 83 quadrupole couplings lay typically 10% from the measured ones, but small ones can be far off, and in four salts with nearly degenerate d orbitals Fe's Mössbauer splittings were mostly 1.6 to 3 times too large."}, "notes": ["The gradients are for atoms at rest. Vzz is the tensor's principal value of largest size. A coupling is the size of eQVzz/h, for the isotope's tabulated quadrupole moment Q (Stone, IAEA, INDC(NDS)-0833, 2021, and for Bi arXiv:2503.19488). A site's number counts its element's sites in the structure's order. The gradients are calculated with harder PAW data than usual, which can change the gradients at elements other than Bi by about a tenth.", "Spin–orbit coupling is left out, which can move the gradients at and beside Bi and Pt. In our tests it moved some heavy elements' by next to nothing, and Bi's in Bi₂Se₃ by over half.", "The gradients are those of the magnetic state, whose order, uneven filling of the orbitals or slight distortion can give a site a gradient or an asymmetry that the structure's symmetry forbids. Where it makes a site's atoms differ, the largest is given. An NQR line leaves out the hyperfine field of that order, which would split it.", "The remaining notes are on the crystal's structure and ground state.", "Without a U, r²SCAN can turn an insulating oxide or halide with moments into a metal.", "r²SCAN can give a metal moments that are too large, or that the real one lacks, and can choose the wrong order."], "caution": "Some of these results are doubtful; see the notes after them.", "structure": {"cell": {"a": 4.69, "c": 9.513}, "sites": [["Bi", "2a", 0, 0, 0], ["Mn", "2a", 0, 0, 0.3315], ["Pt", "2a", 0, 0, 0.6675], ["O", "4c", 0.1768, 0.1768, 0.4935], ["O", "4c", 0.2023, 0.2023, 0.8247], ["O", "4c", 0.1973, 0.1973, 0.1783]], "relaxed_in": "r²SCAN", "starting_structure": "a calculated one from the Alexandria database"}, "values": {"sites": {"Bi": {"Vzz_1e21_V_per_m2": 13.2, "asymmetry": 0.99, "isotope": "209Bi", "quadrupole_coupling_size_MHz": 135, "highest_NQR_line_MHz": 20.6}, "Mn": {"Vzz_1e21_V_per_m2": 2.99, "asymmetry": 0.72, "isotope": "55Mn", "quadrupole_coupling_size_MHz": 23.8, "highest_NQR_line_MHz": 6.61}, "Pt": {"Vzz_1e21_V_per_m2": null}, "O1": {"Vzz_1e21_V_per_m2": -13.5, "asymmetry": 0.34, "isotope": "17O", "quadrupole_coupling_size_MHz": 8.38, "highest_NQR_line_MHz": 2.46}, "O2": {"Vzz_1e21_V_per_m2": -16.3, "asymmetry": 0.19, "isotope": "17O", "quadrupole_coupling_size_MHz": 10.1, "highest_NQR_line_MHz": 3.0}, "O3": {"Vzz_1e21_V_per_m2": -14.9, "asymmetry": 0.42, "isotope": "17O", "quadrupole_coupling_size_MHz": 9.25, "highest_NQR_line_MHz": 2.69}}}, "ground_state": {"method": "r²SCAN", "program": "dft", "energy_above_hull_meV_per_atom": 140, "magnetic_order": "antiferromagnetic"}, "notes_on_the_results": {"notes": ["In 10²¹ V/m², Vzz comes out as −7.61 (asymmetry 0.78) at Pt. That isn't given as a value, since it's what is left of large parts that cancel, on which our codes have disagreed.", "By Löwdin's projections, Bi's p orbital along the axis of Vzz holds 0.52 electrons, and the two across it 0.55 each on average. These counts move charge from anions to cations, so they compare only between sites with like neighbours, and to about 0.03 electron. In our tests an imbalance of under 0.2 electron followed the gradient poorly.", "At Mn, O1, O2 and O3, a coarser mesh of k-points may change the gradient by up to a quarter, or by 0.04 × 10²¹ V/m² where it is small.", "Where the asymmetry is near 1, Vzz's sign and axis say little."]}, "run_times": {"this_property": ["r²SCAN single point with electric field gradients, 2 runs (36 atoms, spin-polarised, 800 eV cutoff): 85 s (147 k-points) and 2.3 min (243 k-points) on 16 vCPUs (AMD EPYC).", "r²SCAN single point (36 atoms, 243 k-points, spin-polarised): 66 s on 16 vCPUs (AMD EPYC).", "Together these used 77 vCPU-minutes."]}}